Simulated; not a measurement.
{"formula": "CrMnRuSi", "space_group": "F-43m", "property": "magnetocrystalline anisotropy and orbital moments", "method": {"name": "r²SCAN with spin–orbit coupling, by second variation with a local stand-in for r²SCAN's exchange–correlation kernel in the spins' response", "program": "dft", "known_error": "We haven't tested its orbital moments against measurements."}, "notes": ["Orbital moments are means over a site's atoms, within atomic spheres, in second variation, and positive where parallel to the atom's spin.", "The finest k-mesh has 729 points, with 42 empty bands and a smearing of 0.1 eV.", "The remaining notes are on the crystal's structure and ground state.", "r²SCAN can give a metal moments that are too large, or that the real one lacks, and can choose the wrong order."], "values": {"anisotropy_constant_MJ_per_m3": null, "spin_magnetisation_T": 0.23, "orbital_moments_μB": {"spins along a": {"Cr": 0.006, "Mn": 0.013, "Ru": -0.036, "Si": 0.003}}}, "structure": {"cell": {"a": 5.893}, "sites": [["Cr", "4a", 0, 0, 0], ["Mn", "4c", 0.25, 0.25, 0.25], ["Ru", "4b", 0.5, 0.5, 0.5], ["Si", "4d", 0.75, 0.75, 0.75]], "relaxed_in": "r²SCAN", "starting_structure": "a calculated one from the Open Quantum Materials Database"}, "ground_state": {"method": "r²SCAN", "program": "dft", "energy_above_hull_meV_per_atom": 0, "magnetic_order": "ferrimagnetic"}, "notes_on_the_results": {"notes": ["In the calculated order, spins are opposed in all of the Cr–Mn pairs at 2.55 Å. The real crystal's pattern can be another.", "Spin–orbit coupling is added to the collinear state by second variation. In r²SCAN the spin moments within atomic spheres are Cr −2.48, Mn 3.44, Ru 0.12, Si 0.05 μB.", "The crystal and its order are cubic, so to second order in the coupling no direction is favoured. The fourth-order constant that is left isn't calculated. In a metal it is usually some hundredths of a MJ/m³, but can be much more where an atom has a large orbital moment."]}, "run_times": {"this_property": ["r²SCAN single point with force-theorem magnetic anisotropy (4 atoms, 9×9×9 k-mesh, spin-polarised): 39 s on 4 vCPUs (Intel Xeon)."]}}